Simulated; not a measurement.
{"formula": "Sb2Te2Se", "space_group": "R-3m", "property": "phonon-limited carrier mobility", "of": {"carriers": "holes"}, "method": {"name": "An attempt at the Boltzmann equation with all phonons and electron–phonon matrix elements in PBEsol at the structure given", "program": "ABINIT 10.8.3"}, "notes": ["The remaining notes are on the crystal's structure and ground state.", "The ground state's two gaps alone don't show whether spin–orbit coupling has inverted the bands.", "Without spin–orbit coupling, a narrow gap in r²SCAN+rVV10 of a compound of Sb, Te, Hg or Tl can be too wide as well as too narrow.", "With spin–orbit coupling a gap in r²SCAN+rVV10 is usually too narrow, unless the bands are inverted, so it needn't be nearer the real one than the gap without."], "caution": "Some of these results are doubtful; see the notes after them.", "structure": {"cell": {"a": 4.199, "c": 30.501}, "sites": [["Sb", "6c", 0, 0, 0.3919], ["Te", "6c", 0, 0, 0.218], ["Se", "3a", 0, 0, 0]], "relaxed_in": "r²SCAN+rVV10", "starting_structure": "a measured one from the Crystallography Open Database"}, "values": {"drift_mobility_300K_cm2_per_V_s": null}, "ground_state": {"method": "r²SCAN+rVV10", "program": "our DFT code", "energy_above_hull_meV_per_atom": 0, "magnetic_order": "none"}, "notes_on_the_results": {"notes": ["No value is given, since we calculate the scattering in PBEsol, in which this crystal's valence and conduction bands overlap or lie under 0.1 eV apart, or else meet once spin–orbit coupling is added.", "The remaining notes are on the crystal's structure and ground state.", "Learned potentials relaxed some other structures of this formula and put them higher, and DFT didn't calculate them, so one may still be lower."], "on_the_method": {"known_error": "It leaves out defects, dopants, polarons and two-phonon scattering, and our tests, in which ten mobilities came out 0.7 to 3.2 times those measured, had no run that failed a check, as this one did."}}, "run_times": {"this_property": ["ABINIT, PBEsol search for band valleys with its ground state (5 atoms): 2.0 min on 32 vCPUs (AMD EPYC)."]}}